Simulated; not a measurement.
{"formula": "TaFeNi2", "space_group": "P4/mmm", "property": "orbital make-up of the electronic states", "method": {"name": "r²SCAN, with Löwdin's projections of the states", "program": "our DFT code", "known_error": "In our tests on 61 crystals, our DFT code and VASP agreed within 0.05 eV on a centre and 1 point on a share nine times in ten, but another choice of orbitals often changes a share by 10 to 60% of itself, and typically moves a centre by 0.1 eV, or by 0.3 for an early metal's d and 0.7 for a metal's p."}, "notes": ["Our DFT code projects the states on free atoms' orbitals, made orthogonal by Löwdin's method, and our own script averages over energy, so counts and shares are approximate.", "A shell's centre is the mean energy of the middle 80% of its filled states, over all its element's atoms, and its marks are the means around their 10% and 90% points. Its count includes its share of the bonds, so a formally empty shell has one too.", "Energies are from the Fermi level, and states are counted down to −12 eV, or −17 for Ta 5d. A shell may have gaps between its marks, so its centre is a mean and needn't be a level. Weight in a distant band can pull a mark far out, and the centre too.", "Densities of states are of both spins, and are converged to about 5%, except beside narrow peaks and in dips. Those at the Fermi level are averaged over about 0.1 eV, so beside a steep edge they take in its tail.", "The rest of the states lies in shells that aren't named, such as most elements' outer s, or in no orbital, as between the atoms. Most metals' empty p shells aren't projected on, so their neighbours' counts and shares take in part of that weight.", "These states are calculated without spin–orbit coupling, which would split Ta 5d.", "The remaining notes are on the crystal's structure and ground state.", "r²SCAN puts the magnetic metals Cr, Fe and Co too low in energy beside many of their compounds, so one that has been made can seem unstable, most of all where that element is among its competing phases.", "r²SCAN can give a metal moments that are too large, or that the real one lacks, and can choose the wrong order."], "structure": {"cell": {"a": 3.635, "c": 3.694}, "sites": [["Ta", "1a", 0, 0, 0], ["Fe", "1c", 0.5, 0.5, 0], ["Ni", "2e", 0, 0.5, 0.5]], "relaxed_in": "r²SCAN", "starting_structure": "a calculated one from the Alexandria database"}, "values": {"filled_shells": {"Ta 5d": {"electrons_per_atom": 4.1, "centre_eV": -3.63, "lower_mark_eV": -5.5, "upper_mark_eV": -1.2}, "Fe 3d": {"electrons_per_atom": 6.9, "centre_eV": -2.64, "lower_mark_eV": -4.6, "upper_mark_eV": -0.8}, "Ni 3d": {"electrons_per_atom": 8.8, "centre_eV": -2.65, "lower_mark_eV": -4.4, "upper_mark_eV": -1.2}}, "states_at_the_fermi_level_per_eV_per_atom": 0.46, "mean_states_per_eV_per_atom_in_ranges_from_the_fermi_level": {"−1.5 to 0 eV": 0.79, "−0.3 to 0 eV": 0.47, "0 to 0.3 eV": 0.53, "0 to 1.5 eV": 0.99}, "shares_at_the_fermi_level_percent": {"Fe 3d": 48, "Ni 3d": 31, "Ta 5d": 13, "the rest": 9}, "states_at_the_fermi_level_per_eV_per_atom_of_its_element": {"Ta 5d": 0.23, "Fe 3d": 0.88, "Ni 3d": 0.28}}, "ground_state": {"method": "r²SCAN", "program": "our DFT code", "energy_above_hull_meV_per_atom": 118, "magnetic_order": "ferromagnetic"}, "notes_on_the_results": {"notes": ["Within 1.5 eV of the Fermi level the density of states, per eV and atom and averaged over about 0.1 eV, is highest (1.66) at the lower end of that range. Within 1.5 eV of the Fermi level it is lowest (0.44) at −0.05 eV.", "The remaining notes are on the crystal's structure and ground state.", "Another structure of this formula, one built by analogy with a form of TaCoNi₂, in space group Amm2, lies 23 meV per atom below the crystal."]}, "run_times": {"this_property": ["Our DFT code, r²SCAN single point with density of states (4 atoms, 10×10×10 k-mesh, 18×18×18 k-mesh for the density of states, spin-polarised): 1.8 min on 4 vCPUs (Intel Xeon)."]}}